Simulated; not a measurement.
{"film": "ScSi", "face": "ScSi(010)", "precursor": "Sc(N(CH3)2)3", "co_reactants": ["SiH2Cl2"], "about": "A calculated cycle of thermal atomic layer deposition (ALD), in growth on one face of the film itself, so it says nothing of nucleation on another material. Its values are calculated, and use a measurement only where they say so. The precursor and the process may never have been tried, and volatility wasn't calculated. * marks an adsorbed species, (g) a gas and (s) a solid. Formulas show which atoms are joined, and no multiple bonds.", "caveat": "In rev-vdW-DF2's tests of this slab with Cl, CO and an adatom, a finer k-mesh than the energies' moved an energy of adsorption by up to 0.01 eV (0.6%), a wider cell (where the site was the same) by 0.007 eV (0.3%), and more held layers by 0.02 eV (1.1%), where the percentages are of those energies' mean size. Its low work function can bring the program's warning of density in the vacuum, but 7.5 Å more vacuum moved the energies of HN(CH₃)₂, CH₃ and Br by at most 0.001 eV (0.1% of their binding).", "series": ["Thermal ALD on ScSi(010) with SiH2Cl2, in which the metal's precursor changes", "Thermal ALD on ScSi(010) from Sc(N(CH3)2)3, in which the co-reactant changes", "Thermal ALD from Sc(N(CH3)2)3 and SiH2Cl2, in which the film or its face changes"], "conditions": "Sc(N(CH3)2)3 at 10 Pa for 2 s, then SiH2Cl2 at 100 Pa for 10 s, each followed by 5 s in vacuum. Single Sc(N(CH3)2)3 units are in equilibrium with larger molecules, which are taken to land as such units with no barrier.", "method": {"slab": "The slab was cut from the crystal at rev-vdW-DF2's lattice (a = 3.975, b = 9.870, c = 3.658 Å), and is 7.6 Å thick, with its lowest 50% of atoms held and Sc and Si outermost. In rev-vdW-DF2 it had the lowest surface energy of 26 endings of 9 low-index faces that aren't polar, each in its smallest cell, at chemical potentials midway between those of the film's equilibria with its two neighbouring solids.", "dft": "Plane-wave PAW DFT in our DFT code. Each adsorbed fragment and each step was calculated alone on a slab about 11 to 14 Å wide. Learned potentials proposed poses and paths, and rev-vdW-DF2 gave the structures and the adsorbates' harmonic vibrations. r²SCAN+rVV10, optB88-vdW and RPBE are single points on those. optB88-vdW is close kin to rev-vdW-DF2, so their agreement shows little. RPBE has no dispersion, and can leave a molecule unbound on those structures, which acts as a false barrier to its landing, so its kinetics means little for bulky precursors.", "network": "The steps were listed by rule: the loss of each ligand, the scissions of small fragments, chosen transfers of H and of ligands, and the ways to volatile products. A step outside that list may be faster. A metal complex or silane that any of our cycles doses is taken only in the pose in which it lands, even where a step makes it on the face. Some have a form that is lower by 0.2 to about 2 eV, so such a step can be far too slow. A larger ligand breaks down only by the one or two routes that a rough search with the learned potential PET-MAD found easiest, and takes H in one order. That choice matters: for one Ru precursor, adding other cycles' carbon fragments cut the growth 7 to 600 times, and the precursor's own deposition thousands of times.", "rates": "Harmonic transition-state theory, on the adsorbates' own modes less a saddle's lowest, with those under 50 cm⁻¹ raised to that, and ideal gases with their full entropy. There's no tunnelling, and equivalent paths count once. Diffusion and a molecule's landing in its adsorbed state are assumed to have no barrier. An atom joins or leaves a solid, with no barrier, as a bare adatom. On a flat face a lone one usually lies well above the solid, so the last ligand may leave more easily at a real step or island. A metal atom can also do so with one of the face's O, as at a kink, and in a further run with one halogen. Either can give etching, which may or may not be real. Where DFT's layers of a compound film's own elements, or of Al or Zn, gather into islands, atoms also pass straight between those and the solids, which can speed etching as well as growth, though a step's values are a lone adatom's. Other atoms first have to leave theirs.", "simulation": "Our own mean-field rate equations, with 15 sites a nm² and nothing fitted to measurements, ran from the clean face for up to 100 cycles. Residues can go on building up for thousands, so even a growth that isn't marked as still changing may later fall, or stop. By-products never return, one with a metal, Si or B but no C or H leaves no faster than its vapour pressure in that functional allows (where it isn't also a reactant, and the calculated solids and 100 Pa of O2 can make it up; RPBE's is often many powers of ten above the others', and can give false etching), and the face keeps its structure. In a cycle, residues stay on top and block the face, and a solid that their chemical potentials favour is only noted. The precursor was also run by itself, on the steps that all its cycles on this face share, and once more with its metal's carbides, nitrides, oxides and phosphides free to grow and one atomic layer of the film within reach. Any carbon of its own can also become graphite, with no barrier, in a third such run, and in no other. In those three its own O, and its N except on a nitride, are crowded as its other fragments are. No other solid has a surface of its own, so the model can miss the growth of an oxide that ends a real window. The cycles ended sooner only where they repeated exactly, or were very slow to integrate. Any others are marked as still changing if their deposit varied by over 5% plus 0.005 atoms a nm² in the last 30, unless they swing. A swing's mean can depend on the time steps. The metal and each calculated compound of the film's two elements can grow, with no barrier to nucleation or to mixing, though a bare metal atom reaches a compound only through its pure solid, and one atomic layer of the earlier film can react in each cycle, or in the whole of a reactant's run by itself. Many windows rest on that depth. Si or B that nothing takes up stays adsorbed, so its dose limits itself by assumption. Bare foreign adatoms that are under 1e-20 a site name no solid, unless the face also holds islands of them, or bare carbon chains.", "crowding": "A fragment's binding weakens as in DFT's layers of it, or of one with the same two or more atoms other than H, and steeply beyond the densest, which a small cell can make too sharp for a large ligand. Any other, and NH3, is raised by the layer's spreading pressure times its van der Waals footprint, and if it's volatile by at most its binding. Any attraction in DFT's layers is left out, unless single atoms gather into islands. A gas with a calculated vapour pressure counts as volatile above 1e-4 Pa, a sharp switch that can itself start or stop the growth. Only this cycle's own layers lend their curves, so another cycle on this face may crowd the same fragment differently. A molecule that may lie on top of the layer takes almost no room, so one that evaporates slowly can pile up past a layer. A metal complex's saddle is raised as its reactants are, and any other by the mean of its two sides. There are no hydrogen bonds between unlike species, so NH3 and H2O are hindered too much. In 5678 of our rev-vdW-DF2 calculations of a fragment or a saddle in a layer of another, made after this rule was chosen, the mean rise was 0.52 eV, and 0.80 eV by this rule, whose mean error was 0.50 eV (77% of the rises' mean size). 40% of those layers were of O, CO, Cl or F, and 75% on pure metals. A full layer can jam, since a step's products need their whole size in it, which can give a false lack of growth. Growth can be very sensitive to those sizes: making one residue 7% smaller cut one cycle's a hundredfold, and giving fragments that differ only in H their own sizes, in place of one, moved some onsets by over 200 K, in several functionals alike. The model also assumes that H crowds only H, that bare metal atoms crowd only each other, that a co-reactant's own O, N, halogen, Si, B, Al or Zn species crowd only each other (but for O beside a halide or oxide precursor), and that all the rest crowd each other. In DFT's layers those groups do crowd each other. The assumption stands in for a real layer's defects and for reactions on top of it, so the groups' amounts can add up to more than a real face holds. One further run has a single group. Where a layer was calculated in two cells, and its lone fragment binds more strongly in the wider one than in the narrower, that gain is left out, as is any smaller repulsion."}, "checks_against_measurements": ["This model missed our pass mark against published processes (70% of each outcome right, and temperatures within 50 K, better than guessing their median and 75% in order). So did an earlier version, whose cases guided its changes. It ran at its own doses, on flat faces, and is fitted to no case, but wasn't built blind to any. Growth counted, self-limited or not, at any temperature that the paper tried, unless one foreign solid stayed favoured. The figures are rev-vdW-DF2's. Its new cases are too few for a pass. Of 6 processes that grew the metal, it grew it in 3, but all of those are just old cases with one more dose. In 6 that grew an oxide or a nitride, it grew no metal, but nothing else either. For 7 precursors, its temperatures of decomposition were a mean 219 K from the published ones (42% of the absolute temperature; +162 K with its sign), or 120 K (23%; +40 K) if their carbon can become graphite, against 85 K for guessing their median. Many of the published ones are only upper bounds, and one is disputed. On the old cases, which are no test of the changes, it grew the metal in 19 of the 24 that did (RPBE in 4, and rev-vdW-DF2 in 2 if every adsorbate crowds every other), and wrongly in 3 of the 11 that didn't. It was off by 78 K (16%; +58 K) in 18 lowest reported temperatures of growth, against 47 K for guessing, and by 267 K (50%; +255 K) in 8 of decomposition, or 126 K (24%; +37 K) with graphite, against 86 K. Temperatures outside 50 to 650 °C count as those ends, and without graphite 9 of the 15 precursors didn't decompose below 650 °C. Most of the processes that grew the metal burn the ligands of Ru, Rh or Ir, and none confirms the model's growth from a chloride, or of a silicide or an aluminide.", "The model also missed our pass mark on published processes for Co, Cu, Ni, Pt, W and four nitrides, with no silicide or aluminide among them. They were listed beforehand, but the model was then changed after runs on closely related cycles, and a few weren't calculated. In rev-vdW-DF2 it grew the metal in 13 of 15 that did (7 if every adsorbate crowds every other, and 4 in RPBE), though two of those were only a Cu precursor's own decomposition. The count stayed at 13 until more of nitrogen's steps were added, which made it 14, but that came after these results had been seen, so the gain is no test. It grew the metal in just 2 of 12 more that had been set aside as poorer tests. It grew a conducting nitride in 2 of 10 that did, and only from 450 °C. Of 28 that gave an oxide, another nitride or nothing, it wrongly grew the conductor in 11 (4 with that crowding), and nothing in 14. With O₂ or O₃ as the only co-reactant, all 12 processes of Co, Cu, Ni and W really gave oxides, but it gave the metal in 7. It was off by a mean 122 K (23% of the absolute temperature; +89 K with its sign) in 11 lowest reported temperatures of growth, most of all on the nitrides, against 79 K for guessing their median. In 11 temperatures of decomposition, many only bounds and none on Cu or Ni, it was off by 264 K (51%; +264 K), or 135 K (26%; +84 K) with graphite, against 66 K. Those figures count as 650 °C the 2 that didn't grow below that, and the 7 that didn't decompose (1 with graphite).", "Against the tabulated enthalpies of 26 whole reactions of 12 precursors (halides, carbonyls and RuO₄), for each molecule of precursor, the mean absolute error was 1.57 eV (47% of the mean size) in rev-vdW-DF2, 1.59 (47%) in r²SCAN+rVV10, 1.94 (57%) in optB88-vdW and 1.76 (52%) in RPBE. Every one was too far uphill in every method, so the methods' spread doesn't show this error. VASP repeated three of them in all but RPBE, and was a further 0.05 to 0.36 eV uphill (2% to 13% of the error). In rev-vdW-DF2, 93 differences between them of over 0.3 eV (5.1 on average) were 15% off, and 95% had the right sign. So rev-vdW-DF2 missed our pass mark (0.5 eV and 15%). For 3 that burn two precursors' ligands, the mean absolute error was 5.53 eV (8.9% of the mean size) in rev-vdW-DF2, 4.46 (7.1%) in r²SCAN+rVV10, 5.67 (9.1%) in optB88-vdW and 4.88 (7.8%) in RPBE. So rev-vdW-DF2 missed our pass mark (the same).", "Against 15 barriers of small molecules on Ru, Rh, Ir and NiAl, derived from measurements (three are those of functionals that match molecular beams, one of them RPBE), the mean absolute error was 0.41 eV (46% of the mean size) in rev-vdW-DF2, 0.50 (55%) in r²SCAN+rVV10, 0.35 (39%) in optB88-vdW and 0.16 (18%) in RPBE. On average rev-vdW-DF2 put the 7 from the gas 0.56 eV (77%) too low, the 5 splittings on the surface 0.29 eV (31%) too low and the 3 recombinations 0.28 eV (22%) too high. In rev-vdW-DF2, 29 differences between them of over 0.2 eV (0.87 on average) were 58% off, and 86% had the right sign. So rev-vdW-DF2 missed our pass mark (0.2 eV and 25%, with differences under 50% off and 85% right in sign). RPBE met it. Trends between faces are barely tested. No measured case had a halogen, a precursor or a large ligand, or was on Mo or a silicide.", "Against 9 binding energies of H, O and small molecules on Ru, Rh and Ir, derived from measurements, the mean absolute error was 0.33 eV (29% of the mean size) in rev-vdW-DF2, 0.49 (43%) in r²SCAN+rVV10, 0.33 (29%) in optB88-vdW and 0.29 (25%) in RPBE. In rev-vdW-DF2, all of them were too strong. RPBE's error is mostly that of NH₃ and two alkanes, which it binds too weakly or not at all. In rev-vdW-DF2, 7 differences between them of over 0.2 eV (0.61 on average) were 25% off, and 100% had the right sign. So rev-vdW-DF2 missed our pass mark (0.2 eV and 25%, with differences under 50% off and 85% right in sign). Trends between faces are barely tested. No measured case had a halogen, a precursor or a large ligand, or was on Mo or a compound."], "this_network": {"fragments": 77, "steps": {"with a saddle": 100, "with no saddle on their lowest proposed path": 9, "with an estimated top": 6, "dropped, since a fragment of theirs falls apart by itself": 4, "left out for want of a value": 2}, "layers": 17, "left_out": ["SiCl* + H* → HCl* + Si*", "SiHCl* → SiCl* + H*"]}, "how_steps_are_given": "Each functional's list is the reaction energy and the barrier (electronic, in eV), and log10 of the rate constant per second at 200, 300 and 400 °C. All are for the bare face, and count from reactants that lie apart, so crowding changes them. A rate is the constant times each reactant's coverage, and a landing's is for one site at its dose's pressure. The bonds and the prefactor are rev-vdW-DF2's, and the prefactor goes with the electronic barrier at 300 °C. The lists of fastest steps rank only scissions, chosen transfers and desorption, and not additions or most other reverse steps, which may be faster.", "cycle": {"simulation": "rev-vdW-DF2's at 400 °C", "outcome": "no growth of ScSi, with solid SiC favoured", "route": "A closed route for one unit of film, which doesn't run at any useful rate. It's pieced together from the commonest steps in any of that simulation's cycles, with a preference for taking up a co-reactant and for ordinary by-products.", "net": {"reaction": "Sc(N(CH3)2)3(g) + SiH2Cl2(g) → ScSi(s) + 3 CH3NCH2(g) + 3/2 H2(g) + 2 HCl(g)", "electronic energy, and free energy at 200, 300 and 400 °C with each gas at 1 bar, in eV": {"rev-vdW-DF2": [4.2, 0.83, 0.24, -0.36], "r²SCAN+rVV10": [4.65, 1.29, 0.69, 0.09], "optB88-vdW": [4.43, 1.06, 0.47, -0.13], "RPBE": [3.84, 0.48, -0.12, -0.72]}, "agreement": "The functionals disagree on the sign at 300 °C, where they differ by up to 0.81 eV, or 213% of its mean size.", "by_other_methods": {"about": "Enthalpy at 298 K, partly from measurement. The gases and the solid's free atoms are in each method, in Gaussians, with rev-vdW-DF2's vibrations. The atoms condense by their elements' measured enthalpies of sublimation (CRC Handbook, 2000), and a compound forms from its elements in rev-vdW-DF2. It has no spin–orbit coupling, whose lowering of a heavy atom would put deposition further downhill. No rate or simulation uses it. Against the tabulated enthalpies of 12 reductions of gaseous halides and oxides by H₂, the mean absolute error was 0.46 eV (20% of the mean size) in ωB97M-V, 0.55 (23%) in ωB97M(2) and 0.35 (15%) in CCSD(T). So ωB97M-V missed our pass mark (0.5 eV and 15%). On the 26 reactions by which the slabs' methods were checked, the mean absolute error was 0.72 eV (21% of the mean size) in ωB97M-V, 0.85 (25%) in ωB97M(2) and 0.32 (9.4%) in CCSD(T). On the 3 that burn ligands, the mean absolute error was 1.68 eV (2.7% of the mean size) in ωB97M-V, 1.68 (2.7%) in ωB97M(2) and 0.32 (2.1%) in CCSD(T) (on the 1 that gave a value). No scored case had Rh or Ir.", "enthalpy_at_25_°C_eV": {"CCSD(T)": 3.77, "ωB97M-V": 3.67, "ωB97M(2)": 3.67}}}, "doses": [{"dose": "Sc(N(CH3)2)3", "sum": "Sc(N(CH3)2)3(g) + Si* → ScSi(s) + 3 CH3NCH2(g) + 3/2 H2(g)", "steps": [{"step": "Sc(N(CH3)2)3(g) → Sc(N(CH3)2)3*", "rev-vdW-DF2": [-3.82, 0.0, -2.1, 0.1, 1.5], "r²SCAN+rVV10": [-4.07, 0.0, -3.2, -0.9, 0.7], "optB88-vdW": [-4.04, 0.0, -3.0, -0.7, 0.9], "RPBE": [-1.7, 0.0, 3.2, 3.7, 3.7]}, {"step": "Sc(N(CH3)2)3* → Sc(CH3NCH2)(N(CH3)2)2* + H*", "rev-vdW-DF2": [-0.55, 0.78, 5.7, 6.9, 7.7], "r²SCAN+rVV10": [-0.61, 0.82, 5.4, 6.6, 7.5], "optB88-vdW": [-0.59, 0.79, 5.7, 6.9, 7.7], "RPBE": [-0.46, 0.88, 4.7, 6.1, 7.0], "bonds_at_the_saddle": "C–H 1.60 Å", "log10_prefactor": 13.8}, {"step": "Sc(CH3NCH2)(N(CH3)2)2* → Sc(N(CH3)2)2* + CH3NCH2*", "note": "In DFT further bonds parted beyond its top.", "rev-vdW-DF2": [1.58, 1.84, -4.8, -1.5, 0.8], "r²SCAN+rVV10": [1.68, 1.94, -5.8, -2.3, 0.1], "optB88-vdW": [1.65, 1.86, -5.0, -1.6, 0.7], "RPBE": [1.34, 1.61, -2.3, 0.6, 2.6], "bonds_at_the_saddle": "Sc–C 3.20 Å", "log10_prefactor": 14.7}, {"step": "Sc(N(CH3)2)2* → Sc(CH3NCH2)(N(CH3)2)* + H*", "rev-vdW-DF2": [-0.44, 0.54, 8.7, 9.4, 10.0], "r²SCAN+rVV10": [-0.5, 0.67, 7.3, 8.3, 9.0], "optB88-vdW": [-0.49, 0.55, 8.6, 9.3, 9.9], "RPBE": [-0.41, 0.64, 7.6, 8.6, 9.2], "bonds_at_the_saddle": "C–H 1.59 Å", "log10_prefactor": 14.2}, {"step": "Sc(CH3NCH2)(N(CH3)2)* → Sc(N(CH3)2)* + CH3NCH2*", "rev-vdW-DF2": [1.66, 2.06, -8.5, -4.7, -2.0], "r²SCAN+rVV10": [1.78, 2.24, -10.5, -6.3, -3.4], "optB88-vdW": [1.68, 2.04, -8.3, -4.6, -1.9], "RPBE": [1.43, 2.05, -8.5, -4.7, -2.0], "bonds_at_the_saddle": "Sc–N 3.92 Å", "log10_prefactor": 13.4}, {"step": "Sc(N(CH3)2)* → Sc(CH3NCH2)* + H*", "rev-vdW-DF2": [-0.46, 0.61, 7.7, 8.6, 9.2], "r²SCAN+rVV10": [-0.51, 0.68, 7.0, 8.0, 8.7], "optB88-vdW": [-0.48, 0.64, 7.4, 8.4, 9.0], "RPBE": [-0.33, 0.71, 6.7, 7.7, 8.5], "bonds_at_the_saddle": "C–H 1.63 Å", "log10_prefactor": 14.0}, {"step": "Sc(CH3NCH2)* → Sc* + CH3NCH2*", "rev-vdW-DF2": [1.58, 1.85, -5.8, -2.4, 0.0], "r²SCAN+rVV10": [1.81, 2.03, -7.6, -3.9, -1.3], "optB88-vdW": [1.57, 1.82, -5.4, -2.1, 0.2], "RPBE": [1.43, 1.75, -4.6, -1.4, 0.8], "bonds_at_the_saddle": "Sc–C 3.11 Å", "log10_prefactor": 13.9}, {"step": "CH3NCH2* → CH3NCH2(g)", "times": "3", "rev-vdW-DF2": [1.74, 1.74, -1.5, 1.6, 3.9], "r²SCAN+rVV10": [1.85, 1.85, -2.7, 0.7, 3.0], "optB88-vdW": [1.81, 1.81, -2.3, 1.0, 3.3], "RPBE": [1.07, 1.07, 5.5, 7.5, 8.8], "log10_prefactor": 16.9}, {"step": "2 H* → H2*", "times": "3/2", "rev-vdW-DF2": [0.55, 1.13, 2.1, 4.2, 5.7], "r²SCAN+rVV10": [0.62, 1.21, 1.3, 3.5, 5.1], "optB88-vdW": [0.6, 1.19, 1.5, 3.7, 5.2], "RPBE": [0.55, 1.19, 1.5, 3.7, 5.2], "bonds_at_the_saddle": "H–H 1.36 Å", "log10_prefactor": 14.1}, {"step": "H2* → H2(g)", "times": "3/2", "rev-vdW-DF2": [0.22, 0.22, 11.9, 12.1, 12.3], "r²SCAN+rVV10": [0.24, 0.24, 11.7, 11.9, 12.1], "optB88-vdW": [0.22, 0.22, 11.8, 12.1, 12.2], "RPBE": [0.05, 0.05, 13.0, 13.1, 13.1], "log10_prefactor": 14.0}, {"step": "Sc* → Sc(s)", "reaction_energy_eV": {"rev-vdW-DF2": -1.38, "r²SCAN+rVV10": -1.45, "optB88-vdW": -1.35, "RPBE": -1.39}}, {"step": "Sc(s) + Si* → ScSi(s)", "reaction_energy_eV": {"rev-vdW-DF2": -1.31, "r²SCAN+rVV10": -1.31, "optB88-vdW": -1.24, "RPBE": -1.1}}]}, {"dose": "SiH2Cl2", "sum": "SiH2Cl2(g) → 2 HCl(g) + Si*", "steps": [{"step": "SiH2Cl2(g) → SiH2Cl2*", "rev-vdW-DF2": [-2.33, 0.0, 4.9, 4.9, 4.8], "r²SCAN+rVV10": [-2.38, 0.0, 4.9, 4.9, 4.8], "optB88-vdW": [-2.46, 0.0, 4.9, 4.9, 4.8], "RPBE": [-1.57, 0.0, 4.9, 4.9, 4.8]}, {"step": "SiH2Cl2* → SiH2* + 2 Cl*, with no saddle by assumption", "note": "Many starts of SiH2Cl2* fell apart as they relaxed on the learned potential PET-MAD, so the simulation lets it split and rejoin with no saddle, beside any path that has one. DFT didn't test that.", "reaction_energy_eV": {"rev-vdW-DF2": -1.95, "r²SCAN+rVV10": -2.11, "optB88-vdW": -1.93, "RPBE": -1.91}}, {"step": "SiH2* → SiH* + H*", "rev-vdW-DF2": [-0.46, 0.2, 11.2, 11.6, 11.8], "r²SCAN+rVV10": [-0.52, 0.22, 11.0, 11.4, 11.7], "optB88-vdW": [-0.5, 0.22, 11.1, 11.5, 11.7], "RPBE": [-0.5, 0.22, 11.0, 11.4, 11.7], "bonds_at_the_saddle": "Si–H 2.05 Å", "log10_prefactor": 13.3}, {"step": "SiH* → Si* + H*", "rev-vdW-DF2": [-0.17, 0.4, 9.0, 9.7, 10.2], "r²SCAN+rVV10": [-0.24, 0.42, 8.8, 9.5, 10.1], "optB88-vdW": [-0.21, 0.41, 8.9, 9.6, 10.1], "RPBE": [-0.25, 0.41, 8.9, 9.6, 10.2], "bonds_at_the_saddle": "Si–H 2.40 Å", "log10_prefactor": 13.2}, {"step": "Cl* + H* → HCl(g)", "times": "2", "note": "No minimum was found for HCl*, whose pieces stand for it.", "rev-vdW-DF2": [2.94, 2.94, -15.9, -10.5, -6.7], "r²SCAN+rVV10": [3.12, 3.12, -17.9, -12.1, -8.1], "optB88-vdW": [3.08, 3.08, -17.5, -11.8, -7.8], "RPBE": [2.57, 2.57, -12.0, -7.2, -3.9], "log10_prefactor": 15.3}]}]}, "competing_reactions": {"fastest_steps_of_each_reactant_and_ligand": {"Sc(N(CH3)2)3*": [{"step": "Sc(N(CH3)2)3* → Sc(CH3NCH2)(N(CH3)2)2* + H*", "values": "as above"}, {"step": "Sc(N(CH3)2)3* → Sc(N(CH3)2)2* + N(CH3)2*", "rev-vdW-DF2": [0.78, 0.94, 3.4, 5.1, 6.3], "r²SCAN+rVV10": [0.79, 1.04, 2.3, 4.2, 5.5], "optB88-vdW": [0.81, 0.96, 3.1, 4.9, 6.1], "RPBE": [0.58, 0.82, 4.6, 6.1, 7.1], "bonds_at_the_saddle": "Sc–N 4.00 Å", "log10_prefactor": 13.3}, {"step": "Sc(N(CH3)2)3* + H* → Sc(N(CH3)2)2* + HN(CH3)2*", "note": "Its top is the highest of several saddles.", "rev-vdW-DF2": [1.15, 1.74, -7.6, -4.0, -1.6], "r²SCAN+rVV10": [1.17, 1.77, -7.9, -4.3, -1.8], "optB88-vdW": [1.28, 1.85, -8.7, -4.9, -2.3], "RPBE": [0.9, 1.61, -6.1, -2.8, -0.5], "bonds_at_the_saddle": "Sc–N 3.33 Å, N–H 1.05 Å", "log10_prefactor": 11.3}, {"step": "Sc(N(CH3)2)3* → Sc(N(CH3)2)3(g)", "rev-vdW-DF2": [3.82, 3.82, -20.5, -13.5, -8.7], "r²SCAN+rVV10": [4.07, 4.07, -23.2, -15.7, -10.5], "optB88-vdW": [4.04, 4.04, -22.8, -15.4, -10.3], "RPBE": [1.7, 1.7, 2.1, 5.1, 7.2], "log10_prefactor": 20.1}], "SiH2Cl2*": [{"step": "SiH2Cl2* → SiH2* + 2 Cl*, with no saddle by assumption", "values": "as above"}, {"step": "SiH2Cl2* → SiH2Cl* + Cl*", "note": "Its lowest proposed path had no saddle. Any further barrier is the height of a pose on that path over the lowest one.", "rev-vdW-DF2": [-0.84, 0.0, 13.0, 13.1, 13.1], "r²SCAN+rVV10": [-0.85, 0.0, 13.0, 13.1, 13.1], "optB88-vdW": [-0.85, 0.0, 13.0, 13.1, 13.1], "RPBE": [-0.76, 0.0, 13.0, 13.1, 13.1], "log10_prefactor": 13.1}, {"step": "SiH2Cl2* → SiH* + 2 Cl* + H*", "note": "Its top is the highest of several saddles. No minimum was found for SiHCl2*, whose pieces stand for it.", "rev-vdW-DF2": [-2.41, -4.4, -1.4, 0.7], "r²SCAN+rVV10": [-2.63, 1.72, -5.4, -2.2, 0.1], "optB88-vdW": [-2.43, 1.68, -4.9, -1.8, 0.4], "RPBE": [-2.41, -4.4, -1.4, 0.7], "bonds_at_the_saddle": "Si–H 1.49 Å", "log10_prefactor": 12.9}, {"step": "SiH2Cl2* → SiH2Cl2(g)", "rev-vdW-DF2": [2.33, 2.33, -8.4, -4.3, -1.3], "r²SCAN+rVV10": [2.38, 2.38, -8.9, -4.7, -1.7], "optB88-vdW": [2.46, 2.46, -9.8, -5.4, -2.3], "RPBE": [1.57, 1.57, -0.3, 2.5, 4.4], "log10_prefactor": 16.2}], "N(CH3)2*": [{"step": "N(CH3)2* → CH3NCH2* + H*", "rev-vdW-DF2": [0.26, 0.97, 4.3, 5.8, 6.9], "r²SCAN+rVV10": [0.28, 1.07, 3.2, 4.9, 6.1], "optB88-vdW": [0.25, 1.0, 4.0, 5.5, 6.6], "RPBE": [0.3, 1.15, 2.3, 4.2, 5.5], "bonds_at_the_saddle": "C–H 1.92 Å", "log10_prefactor": 14.3}]}, "the_precursor_alone": {"about": "One dose and purge of the precursor on the clean face at 400 °C, in rev-vdW-DF2's simulation.", "gases_given_off_less_taken_up_per_nm2": {"H2(g)": 2.9, "CH3NCH2(g)": 1.9, "[Sc(N(CH3)2)3]2(g)": -0.75, "Sc(N(CH3)2)3(g)": -0.55, "HCN(g)": 0.22}, "left_on_each_nm2": {"Sc(CH3NCH2)(N(CH3)2)*": 1.9, "C*": 0.26, "CN*": 0.095, "C2*": 0.062}, "one_of_its_routes": "[Sc(N(CH3)2)3]2(g) → 2 Sc(CH3NCH2)(N(CH3)2)* + 2 CH3NCH2(g) + 2 H2(g)", "steps": [{"step": "[Sc(N(CH3)2)3]2(g) → 2 Sc(N(CH3)2)3*", "rev-vdW-DF2": [-5.22, 0.0, 3.6, 3.6, 3.6], "r²SCAN+rVV10": [-5.5, 0.0, 3.6, 3.6, 3.6], "optB88-vdW": [-5.48, 0.0, 3.6, 3.6, 3.6], "RPBE": [-1.98, 0.0, 3.5, 2.1, 0.3]}, {"step": "Sc(N(CH3)2)3* → Sc(CH3NCH2)(N(CH3)2)2* + H*", "times": "2", "values": "as above"}, {"step": "Sc(CH3NCH2)(N(CH3)2)2* → Sc(N(CH3)2)2* + CH3NCH2*", "times": "2", "values": "as above"}, {"step": "Sc(N(CH3)2)2* → Sc(CH3NCH2)(N(CH3)2)* + H*", "times": "2", "values": "as above"}, {"step": "CH3NCH2* → CH3NCH2(g)", "times": "2", "values": "as above"}, {"step": "2 H* → H2*", "times": "2", "values": "as above"}, {"step": "H2* → H2(g)", "times": "2", "values": "as above"}]}, "by_thermodynamics": {"about": "Each reactant's most favourable overall reaction by itself or with the film, whatever its rate, among the calculated solids and this network's gases, by rev-vdW-DF2's free energy at 300 °C.", "Sc(N(CH3)2)3": {"reaction": "12 ScSi(s) + [Sc(N(CH3)2)3]2(g) → 8 ScH2(s) + 6 ScN(s) + 12 SiC(s) + 10 H2(g)", "electronic energy, and free energy at 200, 300 and 400 °C with each gas at 1 bar, in eV": {"rev-vdW-DF2": [-18.62, -25.18, -25.76, -26.37], "r²SCAN+rVV10": [-20.47, -27.03, -27.61, -28.22], "optB88-vdW": [-20.53, -27.1, -27.67, -28.29], "RPBE": [-9.55, -16.12, -16.69, -17.31]}, "agreement": "The functionals agree on the sign at 300 °C, where they differ by up to 10.98 eV, or 45% of its mean size."}, "SiH2Cl2": {"reaction": "2/3 ScSi(s) + SiH2Cl2(g) → 2/3 ScCl3(s) + 5/3 Si(s) + H2(g)", "electronic energy, and free energy at 200, 300 and 400 °C with each gas at 1 bar, in eV": {"rev-vdW-DF2": [-1.97, -1.72, -1.66, -1.61], "r²SCAN+rVV10": [-2.1, -1.84, -1.78, -1.73], "optB88-vdW": [-2.21, -1.95, -1.89, -1.84], "RPBE": [-1.2, -0.94, -0.89, -0.84]}, "agreement": "The functionals agree on the sign at 300 °C, where they differ by up to 1.00 eV, or 64% of its mean size."}}, "decomposition_in_the_gas": {"method": "Single points in Gaussian bases in our DFT code, on PBE0-D3(BJ) structures, for the single steps that a search with the learned potential OrbMol-v2 found likeliest. Saddles have transition-state theory's rates, and bonds that break without one a ceiling, from rejoining at every collision. The rates are for 10 Pa of the vapour in 100 Pa of N2, and are forward ones alone, so less is lost where the products rejoin. Surfaces, chains and routes of several steps aren't counted, and can be far faster. Against 5 measured rates of silanes' and aluminium alkyls' eliminations at high pressure, the rates were off by a mean factor of 18.1 in ωB97M-V, 19.8 in PBE0-D3(BJ) and 86.0 in r²SCAN-D4. As free-energy barriers, in ωB97M-V, 8 differences between them of over 0.2 eV (0.68 on average) were 29% off, and 100% had the right sign. So ωB97M-V missed our pass mark (tenfold, with differences under 50% off and 85% right in sign). No transition metal's rate was checked, nor the slowing at low pressure. These rates aren't in the simulation.", "Sc(N(CH3)2)3": {"fastest_at_400_°C": "Sc(N(CH3)2)3 → ScH(N(CH3)2)2 + CH3NCH2", "doubts": ["These are the rates of the route through single Sc(N(CH3)2)3 alone, and neither the vapour's rate nor a ceiling on it: at 300 °C it's mostly oligomers, which may decompose far faster by themselves."], "log10 of the calculated channels' forward rate per second at 200, 300 and 400 °C": {"ωB97M-V": [-8.9, -2.8, 1.4], "PBE0-D3(BJ)": [-10.2, -3.9, 0.6], "r²SCAN-D4": [-9.3, -3.1, 1.2], "ωB97M(2)": [-10.0, -3.7, 0.7], "CCSD(T)": [-9.9, -3.6, 0.8]}, "notes_on_the_results": {"doubts": ["The splitting of Sc2(N(CH3)2)6 isn't counted as decomposition. In ωB97M-V, under 0.1% of the formula units in 10 Pa are single Sc(N(CH3)2)3 at 100 °C, and under 0.1% at 400 °C. The total lacks their reactions with each other, and the oligomers' own channels."]}}, "SiH2Cl2": {"fastest_at_400_°C": "SiH2Cl2 → SiHCl + HCl", "log10 of the calculated channels' forward rate per second at 200, 300 and 400 °C": {"ωB97M-V": [-18.9, -13.3, -9.4], "PBE0-D3(BJ)": [-17.4, -12.1, -8.4], "r²SCAN-D4": [-18.2, -12.7, -8.9], "ωB97M(2)": [-19.7, -14.0, -10.0], "CCSD(T)": [-19.3, -13.6, -9.7]}}}}, "simulated_growth": {"about": "Simulated every 25 °C. Growth is the metal's atoms a nm² in the last cycle, and counts from 0.15. It's unlimited, as in chemical vapour deposition, if it's over 30 or if a dose of the precursor by itself still deposits over a quarter as much after 200 to 1,900 s of it, on the shared steps, which lack any traps or routes that this cycle's add. That deposit may then still be changing, by tenfold or more. What one reactant deposits otherwise is named at about that share, and etching is a net loss of the metal. Such rates assume an endless supply of gas. Self-limited growth needn't be saturated, since the cycle may clear the residues that stop a reactant by itself. A window is where growth is self-limited, the metal's share of the deposit is within 9 at.% of the film's, the precursor doesn't go on depositing with its residues, and no foreign solid is named. One is named only if it's favoured at the end of every dose (in unlimited growth, of the precursor's), among the elements and the incomplete set of compounds, nearly all binary, that were calculated. The face also has to hold over one atom a nm² of each of its foreign elements, even if only in whole ligands, so a solid may be favoured within a window too. Of several, the one that gains most for each of its atoms is named, though another may be more stable. All four functionals put every checked deposition from a halide, a carbonyl or RuO4 too far uphill, by about half of its enthalpy's mean size, so a lack of growth, or etching, may be false even where they agree.", "doubt": "Any metal from the precursor by itself grows at this compound face's rates, though it would soon cover the face, so such growth may be false. The precursor's carbon has no sink in the model's main runs, so any that stays shuts the face, and limits the growth by assumption. A lack of deposition by the precursor alone, or a window's upper end, is therefore no sign that it's stable. In the other limit, if its carbon can also become graphite with no barrier, which may be too easy, the precursor alone first goes on depositing at 425 °C in rev-vdW-DF2. Only bare C atoms and chains become graphite, so any other fragments can jam the face, and delay that by over 100 K.", "rev-vdW-DF2": {"outcomes": {"50 to 225 °C": "no growth of ScSi, with solid SiC favoured", "250 to 300 °C": "no growth of ScSi, with solid C favoured", "325 to 400 °C": "no growth of ScSi, with solid SiC favoured", "425 to 475 °C": "no growth of ScSi, with solid SiC favoured; the precursor by itself deposits more if its residues can form Sc2C3", "500 °C": "unlimited growth, with solid SiC favoured; the precursor by itself deposits more if its residues can form Sc2C3", "525 °C": "unlimited growth, with solid C favoured; the precursor by itself deposits more if its residues can form ScN", "550 °C": "unlimited growth, with solid C favoured; the precursor by itself deposits more if its residues can form Sc4C3", "575 to 650 °C": "unlimited growth, with solid ScN favoured; the precursor by itself deposits more if its residues can form Sc2C"}, "°C": [100, 150, 200, 250, 300, 350, 400], "Sc in a cycle": [0, 0, 0, 0, 0, 0.016, 0.028], "Si in a cycle": [0, 0, 0, 0, 0, 0.016, 0.028], "Sc from the precursor alone, with no sink for its carbon": [0, 0, 0, 0, 0, 0.0077, 0.043], "the same if its residues can form solids": [0, 0, 0, 0, 0, 0.0078, 0.1], "Sc from the precursor alone, if its residues can form solids, and its carbon graphite, with no barrier": [0, 0, 0, 0, 0, 0.0078, 0.13], "still_changing_in_the_last_cycle": "375 to 475 °C", "earlier_cycles_that_did_grow_where_the_last_doesn't,_if_ten_or_more": {"400 °C": 17}, "C left in broken ligands by its first dose": [3.0, 3.0, 3.0, 3.0, 3.4, 4.5, 4.3], "at_400_°C_where_the_cycles_give_no_growth": {"left_on_each_nm2": {"Si*": 18, "C2*": 5.9, "N*": 2.3, "Sc(CH3NCH2)(N(CH3)2)*": 0.12}, "most_limiting_step": "None was confirmed. Making Sc(CH3NCH2)(N(CH3)2)* → Sc(N(CH3)2)* + CH3NCH2* ten times faster both ways raises the growth a few cycles later from 0.026 to 0.054, the most of 30 tried that pile up no residue, but that gain fades. Over the last 20 of 200 more cycles the mean growth is 0.015 with that haste, and 0.014 without. No other step was followed so long."}}, "r²SCAN+rVV10": {"outcomes": {"50 °C": "no growth of ScSi", "75 to 475 °C": "no growth of ScSi, with solid SiC favoured", "500 to 575 °C": "no growth of ScSi, with solid SiC favoured; the precursor by itself deposits more if its residues can form Sc2C3", "600 °C": "unlimited growth, with solid SiC favoured; the precursor by itself deposits more if its residues can form ScN", "625 °C": "unlimited growth, with solid C favoured; the precursor by itself deposits more if its residues can form Sc4C3", "650 °C": "unlimited growth, with solid ScN favoured; the precursor by itself deposits more if its residues can form Sc2C"}, "°C": [100, 150, 200, 250, 300, 350, 400], "Sc in a cycle": [0, 0, 0, 0, 0, 0, 0.014], "Si in a cycle": [0, 0, 0, 0, 0, 0, 0.014], "Sc from the precursor alone, with no sink for its carbon": [0, 0, 0, 0, 0, 0, 0.0054], "Sc from the precursor alone, if its residues can form solids, and its carbon graphite, with no barrier": [0, 0, 0, 0, 0, 0, 0.0055], "still_changing_in_the_last_cycle": "425 and 500 to 575 °C", "C left in broken ligands by its first dose": [3.0, 3.0, 3.0, 3.0, 3.1, 3.8, 4.3], "at_400_°C_where_the_cycles_give_no_growth": {"left_on_each_nm2": {"Si*": 17, "Sc(CH3NCH2)(N(CH3)2)*": 1.6, "C2*": 1.1, "N*": 0.74}}}, "optB88-vdW": {"outcomes": {"50 to 375 °C": "no growth of ScSi, with solid SiC favoured", "400 to 450 °C": "unlimited growth, with solid SiC favoured", "475 to 500 °C": "unlimited growth, with solid SiC favoured; the precursor by itself deposits more if its residues can form Sc2C3", "525 °C": "unlimited growth, with solid C favoured; the precursor by itself deposits more if its residues can form ScN", "550 °C": "unlimited growth, with solid C favoured; the precursor by itself deposits more if its residues can form Sc4C3", "575 to 650 °C": "unlimited growth, with solid ScN favoured; the precursor by itself deposits more if its residues can form Sc4C3"}, "°C": [100, 150, 200, 250, 300, 350, 400], "Sc in a cycle": [0, 0, 0, 0, 0, 0.027, 0.22], "Si in a cycle": [0, 0, 0, 0, 0, 0.027, 0.22], "Sc from the precursor alone, with no sink for its carbon": [0, 0, 0, 0, 0, 0.011, 0.11], "Sc from the precursor alone, if its residues can form solids, and its carbon graphite, with no barrier": [0, 0, 0, 0, 0, 0.011, 0.18], "C left in broken ligands by its first dose": [3.0, 3.0, 3.0, 3.0, 3.2, 4.5, 4.5], "at_375_°C_where_the_cycles_give_no_growth": {"left_on_each_nm2": {"Si*": 17, "C2*": 2.0, "N*": 1.4, "Sc(CH3NCH2)(N(CH3)2)*": 1.2}, "most_limiting_step": "Sc(CH3NCH2)(N(CH3)2)* → Sc(N(CH3)2)* + CH3NCH2*, in the dose and purge of SiH2Cl2. Its barrier on the bare face is 2.04 eV. Made ten times faster both ways, it raises the growth a few cycles later from 0.087 to 0.34, the most of 31 tried that pile up no residue. Over the last 20 of 200 more cycles the mean growth is 0.24 with that haste, and 0.077 without."}}, "RPBE": {"outcomes": {"50 to 75 °C": "no growth of ScSi", "100 to 175 °C": "no growth of ScSi, with solid SiC favoured", "200 to 250 °C": "no growth of ScSi, with solid C favoured", "275 to 375 °C": "no growth of ScSi, with solid SiC favoured", "400 to 475 °C": "unlimited growth, with solid SiC favoured", "500 to 525 °C": "unlimited growth, with solid C favoured", "550 to 575 °C": "unlimited growth, with solid ScN favoured", "600 to 625 °C": "unlimited growth, with solid ScN favoured; the precursor by itself deposits more if its residues can form Sc2C", "650 °C": "unlimited growth, with solid Sc4C3 favoured; the precursor by itself deposits more if its residues can form Sc2C"}, "°C": [100, 150, 200, 250, 300, 350, 400], "Sc in a cycle": [0, 0, 0, 0, 0, 0.026, 0.4], "Si in a cycle": [0, 0, 0, 0, 0, 0.026, 0.4], "Sc from the precursor alone, with no sink for its carbon": [0, 0, 0, 0, 0, 0.0083, 0.14], "Sc from the precursor alone, if its residues can form solids, and its carbon graphite, with no barrier": [0, 0, 0, 0, 0, 0.0083, 0.14], "C left in broken ligands by its first dose": [3.0, 3.0, 3.1, 3.4, 4.1, 4.1, 3.9], "at_375_°C_where_the_cycles_give_no_growth": {"left_on_each_nm2": {"Si*": 15, "Sc(CH3NCH2)(N(CH3)2)*": 1.9}, "most_limiting_step": "Sc(CH3NCH2)(N(CH3)2)* → Sc(N(CH3)2)* + CH3NCH2*, in the dose and purge of SiH2Cl2. Its barrier on the bare face is 2.05 eV. Made ten times faster both ways, it raises the growth a few cycles later from 0.11 to 0.87, the most of 20 tried that pile up no residue. Over the last 20 of 200 more cycles the mean growth is 0.86 with that haste, and 0.11 without."}}, "rev-vdW-DF2, if every adsorbate crowds every other": {"50 to 75 °C": "no growth of ScSi, with solid ScCl3 favoured", "100 to 275 °C": "no growth of ScSi", "300 to 325 °C": "no growth of ScSi, with solid SiC favoured", "350 °C": "no growth of ScSi, with solid Si3N4 favoured", "375 to 400 °C": "no growth of ScSi", "425 to 475 °C": "no growth of ScSi; the precursor by itself deposits more if its residues can form Sc2C3", "500 °C": "no growth of ScSi; the precursor by itself deposits more if its residues can form ScN", "525 °C": "no growth of ScSi; the precursor by itself deposits more if its residues can form Sc4C3", "550 to 650 °C": "no growth of ScSi"}, "rev-vdW-DF2, if a metal atom can join or leave the film with one halogen, as at a kink": {"50 to 225 °C": "no growth of ScSi, with solid SiC favoured", "250 to 300 °C": "no growth of ScSi, with solid C favoured", "325 to 400 °C": "no growth of ScSi, with solid SiC favoured", "425 to 475 °C": "no growth of ScSi, with solid SiC favoured; the precursor by itself deposits more if its residues can form Sc2C3", "500 °C": "unlimited growth, with solid SiC favoured; the precursor by itself deposits more if its residues can form Sc2C3", "525 °C": "unlimited growth, with solid C favoured; the precursor by itself deposits more if its residues can form ScN", "550 °C": "unlimited growth, with solid C favoured; the precursor by itself deposits more if its residues can form Sc4C3", "575 to 650 °C": "unlimited growth, with solid ScN favoured; the precursor by itself deposits more if its residues can form Sc2C"}}, "one_simulated_cycle": {"about": "Cycle 100 of rev-vdW-DF2's simulation at 400 °C, on each nm². Only the largest amounts are given.", "doses": [{"dose": "Sc(N(CH3)2)3", "gases_given_off_less_taken_up": {"CH3NCH2(g)": 0.04, "H2(g)": 0.03, "HCN(g)": 0.022, "Sc(N(CH3)2)3(g)": -0.02, "C2H2(g)": 0.0053}, "left_after_its_purge": {"Si*": 18, "C2*": 5.9, "N*": 2.3, "Sc(CH3NCH2)(N(CH3)2)*": 0.14, "C*": 0.096}, "change_in_solids": {}}, {"dose": "SiH2Cl2", "gases_given_off_less_taken_up": {"H2(g)": 0.073, "HCl(g)": 0.058, "SiH2Cl2(g)": -0.03, "HCN(g)": 0.012, "CH3NCH2(g)": 0.0081, "C2H2(g)": 0.0051}, "left_after_its_purge": {"Si*": 18, "C2*": 5.9, "N*": 2.3, "Sc(CH3NCH2)(N(CH3)2)*": 0.12, "C*": 0.1}, "change_in_solids": {}}], "atoms_still_piling_up_in_each_cycle": {"C": 0.011}}, "simulated_window_up_to_400_°C": {"rev-vdW-DF2": "none", "r²SCAN+rVV10": "none", "optB88-vdW": "none", "RPBE": "none", "agreement": "No functional has one.", "rev-vdW-DF2, if every adsorbate crowds every other": "none", "rev-vdW-DF2, if the steps whose tops weren't found have no barrier": "none", "rev-vdW-DF2, if a metal atom can join or leave the film with one halogen, as at a kink": "none"}}